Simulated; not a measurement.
{"formula": "Ca2PdZn4Ge3", "space_group": "P-4m2", "property": "band gap", "method": {"name": "HSE06, without phonons or spin–orbit coupling", "program": "dft", "known_error": "In our tests HSE06 closed several narrow gaps, of up to 0.3 eV, and an optical one of 0.75 eV. A zero can also be false where the real crystal has a lower symmetry."}, "structure": {"cell": {"a": 4.149, "c": 10.788}, "sites": [["Ca", "2g", 0, 0.5, 0.2477], ["Pd", "1a", 0, 0, 0], ["Zn", "1c", 0.5, 0.5, 0.5], ["Zn", "1d", 0, 0, 0.5], ["Zn", "2g", 0, 0.5, 0.8645], ["Ge", "1b", 0.5, 0.5, 0], ["Ge", "2g", 0, 0.5, 0.6388]], "relaxed_in": "r²SCAN", "starting_structure": "a calculated one from the Alexandria database"}, "values": {"band_gap_eV": 0.0}, "ground_state": {"method": "r²SCAN", "program": "dft", "energy_above_hull_meV_per_atom": 55, "band_gap_eV": 0.0, "magnetic_order": "none"}, "run_times": {"this_property": ["HSE06 single point with band energies (10 atoms, 147 k-points, bands at 8 k-points): 49 s on 16 vCPUs (AMD EPYC)."]}}